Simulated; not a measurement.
{"step": "CCCCC* → CCCC* + C*", "face": "θ-CuAl₂(001)", "about": "Part of a survey of atoms and small clusters of C, B, Si and P, some with N or O, which a precursor or co-reactant might leave in the thermal atomic layer deposition of CuAl2 on itself. The slab was cut from the crystal at rev-vdW-DF2's lattice (a = 6.044, c = 4.870 Å), and is 7.1 Å thick, with its lowest 55% of atoms held and Al outermost. In rev-vdW-DF2 it had the lowest surface energy of 29 endings of 9 low-index faces that aren't polar, each in its smallest cell, at chemical potentials midway between those of the film's equilibria with its two neighbouring solids. In rev-vdW-DF2's tests of this slab with Cl, CO and an adatom, a finer k-mesh than the energies' moved an energy of adsorption by up to 0.07 eV (5.8%), a wider cell (where the site was the same) by 0.02 eV (1.8%), and more held layers by 0.10 eV (8.0%), where the percentages are of those energies' mean size. The film is taken to be this form of the crystal, though it may grow in another, or be amorphous.", "method": "Plane-wave PAW DFT in our DFT code. rev-vdW-DF2 made the structures and vibrations, from starts that learned potentials proposed, and r²SCAN+rVV10, optB88-vdW and RPBE are single points on those structures. optB88-vdW is close kin to rev-vdW-DF2, so their agreement shows little, and RPBE has no dispersion, so it binds large fragments too weakly. A star marks what is adsorbed. Each fragment is alone in its cell on a clean face, where a film that grows is crowded and rough. Energies are electronic, with no zero-point energy unless they say so. The slab is Al64Cu24, with its lowest 48 atoms held, in a cell of 1.46 nm² by 22.5 Å, with a dipole correction. Its k-mesh is 3×3 for structures and 3×3 for energies, which are extrapolated from a Gaussian smearing of 0.2 eV. Each energy had a search for lower electronic states. rev-vdW-DF2's also tested for a magnet, and the other methods have spin only where it found one. Wavenumbers are with the slab held still, so by the reduced mass the stretch of a bond to one of its atoms is too low, by up to about half where that atom is much the lighter. Reactants and products are each at their lowest found, and apart, from runs that aren't among those timed here. Atoms count as bonded within 1.22 times the sum of their covalent radii plus 0.1 Å, and hollows of different stacking aren't told apart.", "search": "The learned potential PET-MAD began 18 scans and 40 guesses with the bonds half made, and refined the lowest, which it also tried at 24 other places. Another learned potential climbed from 32 copies of the lowest tops. DFT tried 3 of the lowest paths, and a lower one may exist. Moves between sites and conformers are taken to be faster than the step. One calculator jumped between all these structures, which is the likely cause of any warning on its trajectory's energy.", "known_errors": ["Against 15 barriers of small molecules on Ru, Rh, Ir and NiAl, derived from measurements (three are those of functionals that match molecular beams, one of them RPBE), the mean absolute error was 0.41 eV (46% of the mean size) in rev-vdW-DF2, 0.50 (55%) in r²SCAN+rVV10, 0.35 (39%) in optB88-vdW and 0.16 (18%) in RPBE. On average rev-vdW-DF2 put the 7 from the gas 0.56 eV (77%) too low, the 5 splittings on the surface 0.29 eV (31%) too low and the 3 recombinations 0.28 eV (22%) too high. In rev-vdW-DF2, 29 differences between them of over 0.2 eV (0.87 on average) were 58% off, and 86% had the right sign. So rev-vdW-DF2 missed our pass mark (0.2 eV and 25%, with differences under 50% off and 85% right in sign). RPBE met it. Trends between faces are barely tested. No measured case had a halogen, a precursor or a large ligand, or was on Mo or a silicide.", "No measured case had B, Si, P, a bare cluster or a C–C scission, and the error in an energy of formation grows with each atom.", "A random 162 steps were searched again on PET-MAD alone, about three times as hard and from another seed. In rev-vdW-DF2 its top was over 0.1 eV lower (about 14% of a typical barrier) in 24, and that much higher in 11. Only 10 of the lower ones were converged saddles that lead to the products, and those were at most 0.5 eV lower.", "As a test of the program alone, VASP made r²SCAN+rVV10 single points on the same structures for 1099 steps of smaller fragments without spin. Its barriers differed from our DFT code's by a mean 0.004 eV (0.6% of their mean size), and by at most 0.03."], "outcome": "The top is a saddle that was converged on DFT's forces, with a negative curvature along its mode. DFT relaxations from its two sides gave the structures before and after it. Those could stop at 0.05 eV/Å, so either may be a shelf and no true minimum.", "top_above_the_reactants_eV": {"rev-vdW-DF2": 1.86, "r²SCAN+rVV10": 2.1, "optB88-vdW": 1.74, "RPBE": 1.91, "range": "0.36 eV, 19% of their mean size (0.36 eV without RPBE)"}, "reaction_energy_eV": {"rev-vdW-DF2": 0.52, "r²SCAN+rVV10": 0.62, "optB88-vdW": 0.44, "RPBE": 0.48, "range": "0.18 eV, 35% of their mean size (0.18 eV without RPBE)", "signs": "agree"}, "rates": {"about": "By transition-state theory, at kT/h over the highest in free energy of the top and the two sides, with no tunnelling, diffusion or count of equivalent paths. Where two fragments meet, a constant is per site, and is to be multiplied by both coverages. The adsorbate's atoms vibrate harmonically on a rigid slab, with imaginary modes and those under 50 cm⁻¹ raised to that, which understates the entropy of what is loosely bound.", "°C": [200, 300, 400], "forward": {"rev-vdW-DF2_zero_point_change_to_the_top_eV": -0.06, "rev-vdW-DF2_prefactor_over_the_top_at_300_°C_per_s": "3.2e+12", "log10_rate_constant_per_s": {"rev-vdW-DF2": [-6.6, -3.3, -0.9], "r²SCAN+rVV10": [-9.3, -5.4, -2.7], "optB88-vdW": [-5.4, -2.2, 0.0], "RPBE": [-7.2, -3.7, -1.3], "range": [3.9, 3.2, 2.7], "range_without_RPBE": [3.9, 3.2, 2.7]}}, "backward": {"rev-vdW-DF2_zero_point_change_to_the_top_eV": -0.03, "rev-vdW-DF2_prefactor_over_the_top_at_300_°C_per_s": "1.1e+13", "log10_rate_constant_per_s": {"rev-vdW-DF2": [-1.0, 1.5, 3.2], "r²SCAN+rVV10": [-2.5, 0.3, 2.2], "optB88-vdW": [-0.5, 1.9, 3.6], "RPBE": [-1.9, 0.8, 2.6], "range": [2.0, 1.6, 1.4], "range_without_RPBE": [2.0, 1.6, 1.4]}}}, "in_rev-vdW-DF2": {"apart": {"CCCCC*": "C to 3 Al (×2); C to 1 Al (×2)", "C*": "C to 4 Al and 1 Cu", "CCCC*": "C to 2 Al; C to 1 Al (×2); C to 3 Al"}, "along_the_path": {"before": {"eV_against_the_top_on_the_structures_mesh": -1.48, "parting_C4–C5_Å": 1.43, "bonded": "C to 3 Al (×2); C to 1 Al (×2); C to 2 Al"}, "top": {"eV_against_the_top_on_the_structures_mesh": 0.0, "parting_C4–C5_Å": 2.37, "bonded": "C to 3 Al (×2); C to 1 Al (×2); C to 2 Al"}, "after": {"eV_against_the_top_on_the_structures_mesh": -0.93, "parting_C4–C5_Å": 3.46, "bonded": "C to 3 Al; C to 1 Al (×2); C to 2 Al; C to 4 Al and 1 Cu"}}, "at_the_top": {"bonds_to_the_slab_Å": {"C1–Al(s)": [2.05, 2.06, 2.11], "C2–Al(s)": [2.33], "C3–Al(s)": [2.49], "C4–Al(s)": [2.02, 2.11], "C5–Al(s)": [1.91, 1.97, 1.97]}, "own_bonds_Å": {"C1–C2": 1.35, "C2–C3": 1.3, "C3–C4": 1.33}, "bader_charge_e": -5.04, "bader_charges_e": {"C1": -1.49, "C2": -0.34, "C3": -0.24, "C4": -0.86, "C5": -2.1}, "work_function_eV": {"clean": 4.06, "with_it": 4.42}, "largest_move_of_a_slab_atom_Å": 0.84, "wavenumbers_cm-1": "206i 219 235 264 337 364 395 424 441 459 466 657 935 1464 1727", "structure_Å": "C1 0.00 0.00 1.31; C2 -1.15 -0.45 1.87; C3 -2.27 -1.10 1.98; C4 -3.41 -1.70 1.64; C5 -3.03 -3.97 1.08; Al(s) 0.87 -1.42 0.12; Al(s) 1.30 1.38 0.51; Al(s) -1.36 0.81 -0.07; Al(s) -2.47 -2.48 -0.08; Al(s) -5.05 -1.34 0.52; Al(s) -4.68 -4.59 0.33; Al(s) -1.53 -5.07 0.45"}}, "doubts": ["Some of these results are doubtful; see the notes after them."], "notes_on_the_results": {"doubts": ["CCCCC* moves distant atoms of the slab by up to 0.49 Å, so its energy may include a change of the face itself.", "The top moves distant atoms of the slab by up to 0.56 Å, so its energy may include a change of the face itself."]}, "run_times": ["a search for a fragment's poses with the learned potential PET-MAD (93 atoms): 631 s on 16 vCPUs (AMD EPYC).", "a search for a step's saddles with the learned potential PET-MAD (93 atoms): 846 s on 16 vCPUs (AMD EPYC).", "rev-vdW-DF2 search for a saddle and its ends in our DFT code, with the learned potential PET-MAD choosing the steps, 2 runs (93 atoms): 1,439 to 2,151 s each on 16 vCPUs (Intel Xeon).", "rev-vdW-DF2 relaxation of a slab in our DFT code (88 atoms): 45 s on 16 vCPUs (AMD EPYC).", "rev-vdW-DF2 single point on a slab in our DFT code, with a search for lower electronic states, 3 runs (88 to 93 atoms): 23 to 221 s each on 16 vCPUs (AMD EPYC).", "r²SCAN+rVV10 single point on a slab in our DFT code, with a search for lower electronic states, 2 runs (88 to 93 atoms): 96 to 185 s each on 16 vCPUs (AMD EPYC).", "optB88-vdW single point on a slab in our DFT code, with a search for lower electronic states, 2 runs (88 to 93 atoms): 29 to 49 s each on 16 vCPUs (AMD EPYC).", "RPBE single point on a slab in our DFT code, with a search for lower electronic states, 2 runs (88 to 93 atoms): 28 to 63 s each on 16 vCPUs (AMD EPYC, Intel Xeon).", "searches for saddles and their ends with a learned potential, and not DFT (93 atoms): 23 s on one shared H100.", "rev-vdW-DF2 force constants of an adsorbate by finite differences in our DFT code (93 atoms): 1,701 s on 16 vCPUs (Intel Xeon)."]}